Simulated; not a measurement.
{"property": "binding of a point defect to a dislocation", "host": "GaP", "host_structure": "zinc-blende", "dislocation": "30° Shockley partial", "burgers_vector": "1/6⟨112⟩, 2.23 Å long", "line": "⟨110⟩", "glide_plane": "{111}", "core": "P core", "form": "glide set, with its core atoms paired along the line", "defect": "Cd in place of Ga", "series": ["Substitutes for Ga, and its vacancy, at the 30° Shockley partial (P core) in GaP, by defect", "Cd in place of Ga at the dislocations of GaP, by dislocation"], "definition": "The defect's energy in the perfect crystal less that at its best place found at the core, each over the same cell without it, so that a positive value means attraction. The defect is defined by the atoms added and removed, and may take any shape. The main value has the Fermi level at the middle of each method's own gap, and on each side the charge that HSE06 makes stable there, among those found. The cores' own bands keep their filling.", "cell": "A periodic cell of 576 atoms, 15.4 Å long along the line, has two straight dislocations of opposite sign, joined by a ribbon of intrinsic stacking fault. Each lies 19 Å from the nearest other, and the cell was strained to cancel its mean stress, except along the line. The two cores are chemically unlike, and can carry opposite charges, which shifts each one's electrostatic potential. One dislocation takes the defect.", "method": "Plane-wave PAW DFT in our DFT code, at 0 K, with no vibrations or spin–orbit coupling. Every run has a cutoff of 330 eV (the middle of its fade, and below the program's default for many elements) and Gaussian smearing of 0.01 eV. r²SCAN relaxed the structures, at its own lattice. The values in HSE06 and a dielectric-dependent r²SCAN hybrid (10.7% exact exchange, which is 1/ε∞ in r²SCAN) are single points on those. Each supercell's energy follows our DFT code's search for lower electronic states, magnetic ones included. The reference is a perfect supercell of 576 atoms with the same length along the line. Forces are under 0.02 eV/Å, at the k-point (¼, ¼, ¼). Charged cells have Kumagai and Oba's correction, with r²SCAN's static permittivity (a mean of 11.4), and the two cells are aligned by the potential at the atoms farthest from the cores. A charge counts only where our own test finds its carriers bound to the defect, and not spread through the cell or along a core. A carrier that only a hybrid's own relaxation would trap is missed.", "search": "At the core the learned potential PET-MAD made 67 relaxations, from unlike sites and from random leaps. At each charge of the main search another learned potential relaxed 47 starts. DFT relaxed 19 structures: the lowest of those and some sites picked for their strain or bonding, and at other charges its own lowest and some with a bond opened. The perfect crystal was searched likewise, with 4 in DFT.", "known_errors": "This kind of calculation missed its small check against measurements. In Si, r²SCAN binds neutral O 44% and neutral B 90% more strongly than measured, and neutral Au 53% more weakly, though measurements average over sites. A weaker check of sites, mostly against images of nitride alloys, passed with 9 of 10: in eight cases in GaN, AlN and diamond (four from one experiment) r²SCAN puts the solute on the observed side of the core, as its size alone would, and in GaN it picks the dislocation that gathers more Al, but not the one that gathers more Mg. Binding energies in other hosts, and the charge levels, are unchecked. In 15 repeats, a cell with 1.8 times the atoms changed r²SCAN's binding by 0.025 eV (3%) on average, and by up to 0.08 eV (20%) for a charged dopant in GaAs. In 5, a longer line changed it by 0.016 eV (1%) on average. In 29 random cases, two searches from different seeds, one twice as wide and neither with exchanges of atoms, gave main values within 0.05 eV in 25. For a vacancy and an interstitial in SiC they differed by 0.6 and 0.7 eV (19 and 66%). In 6 cases the energy at some charge differed by over 0.1 eV, so the other charges and the levels are less sure. On 67 bindings in 14 semiconductors, r²SCAN in VASP differed by 0.024 eV (2%) on average, and at most by 0.18 eV (43%), for Cu in InP. That leaves out five in which VASP ended in another spin state, and those in which it gave no value. In 58 tests of r²SCAN, PBEsol and RPBE on small cells, these settings gave forces within 0.5% of those at 600 eV with the default cores.", "doubts": ["A charged defect's binding here includes the electrostatic potential of a charged line, which depends on the distance to the other core, and in a real crystal on its screening."], "charge": {"at_the_core": -1, "in_the_perfect_crystal": -1}, "binding_energy_eV": {"r²SCAN": 0.66, "HSE06": 0.67, "dielectric-dependent r²SCAN hybrid": 0.68}, "agreement": "All find attraction. They span 0.02 eV, or 3% of their mean size.", "by_charge": {"+1": {"r²SCAN at the core": "changes the other dislocation's bonds, probably by passing carriers to it", "r²SCAN in the perfect crystal": "leaves holes in a band"}, "0": {"r²SCAN at the core": "changes the other dislocation's bonds, probably by passing carriers to it", "r²SCAN in the perfect crystal": "leaves holes in a band"}, "−1": {"r²SCAN at the core": "4 P at 2.51–2.57 Å, 0.0 μB", "r²SCAN in the perfect crystal": "4 P at 2.49–2.50 Å, 0.0 μB", "binding_eV": {"r²SCAN": 0.66, "HSE06": 0.67}}, "−2": {"r²SCAN at the core": "4 P at 2.52–2.58 Å, 1.0 μB, but not stable while the clean core is neutral, so the core itself may hold these carriers", "r²SCAN in the perfect crystal": "not calculated"}, "−3": {"r²SCAN at the core": "4 P at 2.52–2.58 Å, 0.0 μB, but not stable while the clean core is neutral, so the core itself may hold these carriers", "r²SCAN in the perfect crystal": "not calculated"}}, "charge_levels": {"about": "Transitions between the charges that count, in eV above the perfect crystal's valence edge, so with no shallow, hydrogen-like ones. HSE06 has only the charges that r²SCAN makes stable, or nearly so, in or near its gap, at the core or in the crystal. The core's are given only within the window in which the clean core stays neutral, as judged by the clean array's bands and by opening a bond to trap two carriers.", "r²SCAN": {"crystal's_gap": 1.85, "in_the_perfect_crystal": "none found", "window": [0.29, 1.0], "at_the_core": "none found", "binding_eV_with_the_Fermi_level_at_the_window's_ends": [0.66, 0.66]}, "HSE06": {"crystal's_gap": 2.23, "in_the_perfect_crystal": "none found", "window": [0.36, 1.34], "at_the_core": "none found", "binding_eV_with_the_Fermi_level_at_the_window's_ends": [0.67, 0.67]}}, "by_place": {"about": "r²SCAN's binding at each unlike place that it relaxed, with the charge −1 there and in the perfect crystal.", "columns": ["x from the core's middle (Å)", "y", "the clean site's volume (% over the crystal's)", "nearest atoms", "binding (eV)"], "rows": [[-2.1, 0.2, 8.9, "4 P at 2.51–2.57 Å", 0.66], [1.7, 0.2, 9.5, "4 P at 2.52–2.57 Å", 0.66], [0.4, 3.2, 5.7, "4 P at 2.50–2.56 Å", 0.58], [2.0, 0.2, -0.3, "4 P at 2.47–2.51 Å", 0.21], [-8.6, 9.7, 0.2, "4 P at 2.50 Å", 0.0, "between the dislocations"], [0.9, -6.3, -2.9, "4 P at 2.47–2.48 Å", -0.15]]}, "structures_in_r²SCAN": {"about": "Of the main states. Atoms are given in Å from the guest, with z along the line, and at the core y normal to {111}. The crystal's nearest neighbours are 2.36 Å apart. A Löwdin charge depends on its basis, and suits only a comparison of the two places.", "clean_core": {"period_ang": 7.71, "in_7.71_ang_of_line": {"rings_of_3_4_5_or_7_atoms": {"5": 3}, "atoms_without_their_four_usual_neighbours": {"P bonded to 3 Ga and 1 P": 2}}, "shortest_and_longest_bonds_ang": {"Ga–P": [2.31, 2.46], "P–P": [2.26, 2.26]}, "least_and_greatest_bond_angle_deg": [90, 126]}, "at_the_core": {"ang_from_the_core's_middle": 2.1, "side": "level with its middle", "clean_site's_Voronoi_volume_percent_over_the_crystal's": 8.9, "clean_site's_neighbours": {"P": 4}, "electron's_potential_energy_at_the_clean_site_over_the_far_atoms'_eV": -0.37, "nearest_atoms": "4 P at 2.51–2.57 Å", "ang_off_its_site": 0.07, "host_atoms_that_moved_over_0.3_bonds": 0, "Lowdin_charge_e": 1.3, "moment_added_to_the_cell_muB": 0.0, "charge_correction_eV": 0.07, "atoms": ["Cd 0.00 0.00 0.00", "P 0.28 2.44 0.53", "P -1.15 -0.86 2.07", "P -1.36 -0.89 -1.94", "P 2.04 -1.05 -1.17", "Ga -0.89 3.14 -1.41", "Ga -0.16 -0.03 -3.71", "Ga 1.95 -3.29 -0.42", "Ga -3.47 -0.01 -1.77", "Ga -1.33 -3.19 1.88", "Ga -3.33 -0.02 2.11", "P -0.28 -3.99 -0.13", "P 1.94 -1.03 -3.40", "Ga -0.21 -0.01 4.04", "Ga -1.40 -3.22 -2.03", "P 0.22 2.31 -3.35", "Ga 2.53 3.09 0.80", "Ga -0.89 3.17 2.41", "Ga 4.08 -0.05 -0.73", "P -3.16 2.35 -1.51"]}, "in_the_perfect_crystal": {"nearest_atoms": "4 P at 2.49–2.50 Å", "ang_off_its_site": 0.0, "host_atoms_that_moved_over_0.3_bonds": 0, "Lowdin_charge_e": 1.32, "moment_added_to_the_cell_muB": 0.0, "charge_correction_eV": 0.07, "atoms": ["Cd 0.00 0.00 0.00", "P 1.18 -0.84 2.03", "P 1.18 -0.84 -2.03", "P -2.35 -0.83 0.00", "P 0.00 2.50 0.00", "Ga 0.03 -0.02 -3.87", "Ga 0.03 -0.02 3.87", "Ga -3.37 -0.02 -1.92", "Ga -3.37 -0.02 1.92", "Ga -1.11 3.18 -1.92", "Ga -2.26 -3.15 0.00", "Ga -1.10 3.18 1.92", "Ga 2.22 3.18 0.00", "Ga 1.14 -3.15 -1.95", "Ga 3.35 -0.02 -1.95", "Ga 1.14 -3.15 1.96", "Ga 3.35 -0.02 1.96"]}}, "run_times": ["r²SCAN relaxation of the host alone in the dipole's cell, with a search for lower electronic states, in our DFT code (576 atoms): 46 s on one H200.", "a search of a defect's sites and shapes, with the learned potential PET-MAD, 2 runs (576 atoms): 229 to 259 s each on 16 vCPUs (AMD EPYC 9755).", "r²SCAN relaxation of the defect in the dipole's cell, with a search for lower electronic states, in our DFT code, 19 runs (576 atoms): 42 to 297 s each on one H100.", "relaxations with a learned potential, and not DFT, 8 runs (576 atoms): 3 to 8 s each on one shared H100.", "r²SCAN relaxation of the host after the guest has left, in the dipole's cell, with a search for lower electronic states, in our DFT code, 2 runs (576 atoms): 43 to 77 s each on one H100.", "HSE06 single point of the defect in the dipole's cell, with a search for lower electronic states, in our DFT code, 3 runs (576 atoms): 89 to 110 s each on one H100.", "HSE06 single point of the host alone in the dipole's cell, with a search for lower electronic states, in our DFT code (576 atoms): 86 s on one H100.", "r²SCAN relaxation of carriers that the clean core traps, in the dipole's cell, with a search for lower electronic states, in our DFT code, 2 runs (576 atoms): 45 to 58 s each on one H200.", "HSE06 single point of carriers that the clean core traps, in the dipole's cell, with a search for lower electronic states, in our DFT code (576 atoms): 82 s on one H200.", "dielectric-dependent r²SCAN hybrid single point of the defect in the dipole's cell, with a search for lower electronic states, in our DFT code (576 atoms): 122 s on one H100.", "dielectric-dependent r²SCAN hybrid single point of the host alone in the dipole's cell, with a search for lower electronic states, in our DFT code (576 atoms): 116 s on one H200.", "r²SCAN relaxation of the host alone in the perfect supercell, with a search for lower electronic states, in our DFT code (576 atoms): 35 s on one H200.", "r²SCAN relaxation of the defect in the perfect supercell, with a search for lower electronic states, in our DFT code, 4 runs (576 atoms): 40 to 73 s each on one H100.", "HSE06 single point of the defect in the perfect supercell, with a search for lower electronic states, in our DFT code (576 atoms): 90 s on one H100.", "HSE06 single point of the host alone in the perfect supercell, with a search for lower electronic states, in our DFT code (576 atoms): 79 s on one H200.", "dielectric-dependent r²SCAN hybrid single point of the defect in the perfect supercell, with a search for lower electronic states, in our DFT code (576 atoms): 123 s on one H100.", "dielectric-dependent r²SCAN hybrid single point of the host alone in the perfect supercell, with a search for lower electronic states, in our DFT code (576 atoms): 112 s on one H200."]}